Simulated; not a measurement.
{"formula": "Y2Pd9Sb", "space_group": "P4/mmm", "property": "Bader charges", "method": {"name": "r²SCAN, with Bader's analysis of the density", "program": "our DFT code", "known_error": "In our tests on over 100 crystals, our DFT code's and VASP's mean charges of an element differed by 0.01 e in the median, and by about 0.3 e at most, in perchlorates, where our DFT code's match a calculation with all the electrons."}, "notes": ["Sites are numbered by element in the order of the structure's list, and are given only where an element's atoms differ by 0.05 e or more.", "A Bader charge is not an oxidation state: in a salt it's usually smaller, and in an alloy it also counts how the atoms share the space.", "Our own script averages the atoms' charges, and gives any maximum of the density on a bond between two like atoms of a non-metal or metalloid to those atoms.", "Electrons between the atoms, as in an electride, count as an atom's unless the density has a maximum there.", "The values leave out spin–orbit coupling."], "structure": {"cell": {"a": 4.076, "c": 12.163}, "sites": [["Y", "2g", 0, 0, 0.3333], ["Pd", "1c", 0.5, 0.5, 0], ["Pd", "2e", 0, 0.5, 0.5], ["Pd", "2h", 0.5, 0.5, 0.3274], ["Pd", "4i", 0, 0.5, 0.159], ["Sb", "1a", 0, 0, 0]], "relaxed_in": "r²SCAN", "starting_structure": "a calculated one from the Alexandria database"}, "values": {"mean_charges_e": {"Y": 1.74, "Pd": -0.46, "Sb": 0.67}, "charges_of_unlike_sites_e": {"Pd1": -0.21, "Pd2": -0.59, "Pd3": -0.59, "Pd4": -0.4}, "mean_basin_volumes_Å3": {"Y": 13.2, "Pd": 17.6, "Sb": 17.1}}, "ground_state": {"method": "r²SCAN", "program": "our DFT code", "energy_above_hull_meV_per_atom": 12, "magnetic_order": "none"}, "run_times": {"this_property": ["Our DFT code, r²SCAN single point with Bader charges (12 atoms, 432 k-points): 33 s on 4 vCPUs (AMD EPYC)."]}}